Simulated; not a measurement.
{"formula": "Fe2NiP", "space_group": "I-4", "property": "relaxed structure and formation energy", "method": {"name": "r²SCAN", "program": "dft", "known_error": "On magnetic metals in our tests, it missed measured formation enthalpies by 0.08 eV per atom and volumes by 2% on average. Its competing phases and elements may have used any of our builds. Put on one zero, their energies agreed within 0.13 meV per atom in nine of ten, but about one magnetic run in fifty ended in another state."}, "notes": ["A learned potential took the relaxation's first steps, and DFT finished it. No distortion of lower symmetry was looked for, except any that an order of spins or orbitals brings, so the crystal may be unstable against one.", "The hull is built from a list of measured and predicted phases of these elements, in the same method. Most of those were relaxed by a learned potential and then loosely by DFT, which in a few left the potential's cell as it was.", "In our tests the cohesive energies of 22 transition metals missed by 0.4 eV per atom on average, and a compound carries its elements' errors in proportion.", "The states at the Fermi level are averaged over about 0.1 eV.", "A label such as Fe1 counts that element's sites, in the structure's order.", "A crystal with this formula and space group has been made, but this one began from another, predicted structure, and needn't have the same arrangement of atoms.", "The formation energy is relative to ferromagnetic bcc Fe, ferromagnetic fcc Ni and black P (measured enthalpies usually start from red P or else from white P, which lies higher).", "The relaxed crystal is itself among the listed phases, one from the Materials Project.", "r²SCAN puts the magnetic metals Cr, Fe and Co too low in energy beside many of their compounds, so one that has been made can seem unstable, most of all where that element is among its competing phases. In our tests, the formation energies of CoSb, Co₂P, Zr₂Co, HfCo₂, FeGe, FeSi and Cr₃Si lay about 0.1 to 0.2 eV per atom above measured ones, but those of Pt's alloys with Cr or Fe (CrPt₃, FePt, FePt₃ and Fe₃Pt) lay about as far below.", "r²SCAN can give a metal moments that are too large, or that the real one lacks, and can choose the wrong order."], "structure": {"cell": {"a": 9.079, "c": 4.375}, "sites": [["Fe", "8g", 0.0841, 0.1012, 0.2211], ["Fe", "8g", 0.1849, 0.2157, 0.7442], ["Ni", "8g", 0.021, 0.6368, 0.0079], ["P", "8g", 0.0309, 0.7096, 0.5103]], "relaxed_in": "r²SCAN", "before_relaxation": {"source": "a calculated one from the Alexandria database", "space_group": "I-4", "cell": {"a": 9.038, "c": 4.409}, "sites": [["Fe", "8g", 0.079, 0.1059, 0.2259], ["Fe", "8g", 0.1747, 0.2182, 0.7486], ["Ni", "8g", 0.0292, 0.6362, 0.019], ["P", "8g", 0.0419, 0.7112, 0.5168]]}}, "values": {"formation_energy_eV_per_atom": -0.307, "energy_above_hull_meV_per_atom": 26, "cohesive_energy_eV_per_atom": 4.65, "band_gap_eV": 0.0, "states_at_fermi_level_per_eV_per_atom": 0.5, "unenhanced_sommerfeld_coefficient_mJ_per_K2_per_mol_of_atoms": 1.17, "density_g_per_cm3": 7.42, "volume_Å3_per_atom": 11.27, "magnetic_order": "ferromagnetic", "kind_of_order_is_decided_in_this_method": true, "net_moment_μB_per_formula_unit": 4.91, "dimensions_of_bonding": 3, "is_polar": false, "nearest_neighbours_Å": {"Fe–P": 2.23, "Ni–P": 2.28}, "neighbours": {"Fe1": "2 P at 2.30 and 2.38 Å, 10 Fe at 2.39 to 2.97 Å and 2 Ni at 2.73 and 2.82 Å", "Fe2": "3 P (1 at 2.23, 1 at 2.31 and 1 at 2.55 Å), 7 Fe at 2.50 to 2.86 Å and 3 Ni (1 at 2.57, 1 at 2.63 and 1 at 2.67 Å)", "Ni": "4 P (1 at 2.28, 1 at 2.29 and 2 at 2.30 Å), 3 Ni (1 at 2.51 and 2 at 2.76 Å) and 5 Fe at 2.57 to 2.82 Å", "P": "5 Fe at 2.23 to 2.55 Å and 4 Ni (1 at 2.28, 1 at 2.29 and 2 at 2.30 Å)"}, "lowest_mixture_of_other_formulas": [{"formula": "Fe4Ni5P3", "space_group": "P1", "share_of_atoms": 0.6, "formation_energy_eV_per_atom": -0.381, "structure_is_from": "the Materials Project"}, {"formula": "Fe3P", "space_group": "I-4", "share_of_atoms": 0.4, "formation_energy_eV_per_atom": -0.264, "structure_is_from": "the Materials Project"}], "energy_above_that_mixture_meV_per_atom": 26}, "notes_on_the_results": {"notes": ["Through its 2 P, Fe1 shares an edge with 1 Fe, and corners with 6 Fe (Fe–P–Fe 67 to 133°) and 8 Ni. Through its 3 P, Fe2 shares edges with 1 Fe and 2 Ni, and corners with 10 Fe (Fe–P–Fe 64 to 137°) and 8 Ni. Through its 4 P, Ni shares edges with 2 Fe and 5 Ni, and corners with 16 Fe and 2 Ni (Ni–P–Ni 146°).", "Another structure of this formula, one from the Materials Project in space group I-4 too but with its atoms arranged differently, lies 7 meV per atom below the crystal. That structure has a formation energy of −0.315 eV per atom and 11.1 Å³ per atom, and is listed with 16 atoms in its primitive cell. On its own mesh of k-points, that structure's gap is zero in r²SCAN (a full calculation may find another magnetic order, and a gap that differs by about 1 eV)."]}, "run_times": {"relaxation_and_ground_state": ["The learned potential PET-OMat, first guess at the structure, which DFT may not use (16 atoms): 8 s on 4 vCPUs (Intel Xeon).", "r²SCAN single point, 3 runs: from 23 s (16 atoms, 180 k-points, light settings) to 57 s (32 atoms, 24 k-points, spin-polarised) on 4 vCPUs (Intel Xeon), summing to 1.8 min.", "r²SCAN single point, 13 runs (spin-polarised): from 9 s (16 atoms, 180 k-points, light settings) to 67 s (32 atoms, 252 k-points) on 16 vCPUs, summing to 5.9 min.", "r²SCAN relaxation, 5 runs (spin-polarised): from 34 s (32 atoms, 108 k-points, 8 steps) to 4.1 min (32 atoms, 108 k-points, 11 steps) on 16 vCPUs, summing to 11 min.", "r²SCAN single point with band energies (16 atoms, 648 k-points, bands at 193 k-points, spin-polarised): 44 s on 16 vCPUs (AMD EPYC).", "Together these used 4.8 vCPU-hours."]}}